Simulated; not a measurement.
{"formula": "Sc4Ti2Ge3C3", "space_group": "C2/c", "property": "electric field gradients and quadrupole couplings", "method": {"name": "r²SCAN", "program": "dft", "known_error": "In our tests on 74 crystals, 83 quadrupole couplings of various elements lay typically 10% from the measured ones, and within 25% four times in five, though small ones can be far off."}, "notes": ["The gradients are for atoms at rest. Vzz is the tensor's principal value of largest size. A coupling is the size of eQVzz/h, for the isotope's tabulated quadrupole moment Q (Stone, IAEA, INDC(NDS)-0833, 2021). A site's number counts its element's sites in the structure's order."], "caution": "Some of these results are doubtful; see the notes after them.", "values": {"sites": {"Sc1": {"Vzz_1e21_V_per_m2": 0.75, "asymmetry": 0.36, "Vzz_axis": "towards a neighbouring C", "isotope": "45Sc", "quadrupole_coupling_size_MHz": 3.99, "highest_NQR_line_MHz": 0.845}, "Sc2": {"Vzz_1e21_V_per_m2": 0.76, "asymmetry": 0.26, "Vzz_axis": "towards a neighbouring C", "isotope": "45Sc", "quadrupole_coupling_size_MHz": 4.06, "highest_NQR_line_MHz": 0.864}, "Ti": {"Vzz_1e21_V_per_m2": 1.7, "asymmetry": 0.14, "isotope": "49Ti", "quadrupole_coupling_size_MHz": 10.2, "highest_NQR_line_MHz": 2.17}, "Ge1": {"Vzz_1e21_V_per_m2": -18.9, "asymmetry": 0.13, "isotope": "73Ge", "quadrupole_coupling_size_MHz": 89.6, "highest_NQR_line_MHz": 14.9}, "Ge2": {"Vzz_1e21_V_per_m2": -19.3, "asymmetry": 0.1, "isotope": "73Ge", "quadrupole_coupling_size_MHz": 91.7, "highest_NQR_line_MHz": 15.3}, "C1": {"Vzz_1e21_V_per_m2": -0.69, "asymmetry": 0.36}, "C2": {"Vzz_1e21_V_per_m2": 0.49, "asymmetry": 0.26}}}, "structure": {"cell": {"a": 9.77, "b": 5.64, "c": 13.794, "beta": 103.9}, "sites": [["Sc", "8f", 0.1158, 0.0784, 0.096], ["Sc", "8f", 0.2149, 0.0862, 0.404], ["Ti", "8f", 0.0597, 0.4138, 0.9216], ["Ge", "4e", 0, 0.8586, 0.25], ["Ge", "8f", 0.1366, 0.4476, 0.2491], ["C", "4c", 0.25, 0.25, 0], ["C", "8f", 0.0785, 0.2646, 0.5]], "relaxed_in": "r²SCAN", "starting_structure": "a calculated one from the Open Quantum Materials Database"}, "ground_state": {"method": "r²SCAN", "program": "dft", "energy_above_hull_meV_per_atom": 46, "magnetic_order": "none"}, "notes_on_the_results": {"notes": ["At Ti, Ge1, Ge2, C1 and C2, a coarser mesh of k-points may change the gradient by up to a quarter, or by 0.04 × 10²¹ V/m² where it is small."]}, "run_times": {"this_property": ["r²SCAN single point with electric field gradients, 2 runs (24 atoms): 12 s (240 k-points) and 23 s (576 k-points) on 16 vCPUs (AMD EPYC)."]}}